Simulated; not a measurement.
{"formula": "MgHg4Te5", "space_group": "I-4m2", "property": "second-order optical susceptibility", "method": {"name": "r²SCAN perturbation theory to third order, for the electrons at low frequency with the ions held, on the structure from r²SCAN+rVV10", "program": "The DFT code, with our own scripts for the figures over directions", "known_error": "The error of these figures isn't known, since our tests against measurement counted no such run."}, "notes": ["The response has local fields but no excitons, and keeps r²SCAN's own gap, which is about 0.1 eV on its k-mesh, though a mesh can miss the band edges.", "The remaining notes are on the crystal's structure and ground state.", "With spin–orbit coupling a gap in r²SCAN+rVV10 is usually too narrow, so it needn't be nearer the real one than the gap without."], "caution": "Some of these results are doubtful; see the notes after them.", "values": {"powder_d_pm_per_V": null, "largest_d_with_pump_and_harmonic_polarised_alike_pm_per_V": null}, "structure": {"cell": {"a": 4.612, "c": 32.401}, "sites": [["Mg", "2a", 0, 0, 0], ["Hg", "4e", 0, 0, 0.1996], ["Hg", "4e", 0, 0, 0.401], ["Te", "2c", 0, 0.5, 0.25], ["Te", "4f", 0, 0.5, 0.0481], ["Te", "4f", 0, 0.5, 0.6493]], "relaxed_in": "r²SCAN+rVV10", "starting_structure": "a calculated one from the Materials Project"}, "ground_state": {"method": "r²SCAN+rVV10", "program": "dft", "energy_above_hull_meV_per_atom": 7, "magnetic_order": "none"}, "notes_on_the_results": {"notes": ["This run failed a check, so its figures are only in these notes, as calculated, and aren't given as values. In r²SCAN+rVV10 the gap is only 0.10 eV, under our limit of 0.3 eV, below which a response of third order may be far off. In r²SCAN+rVV10 the least direct gap is only 0.10 eV, under our limit of 0.7 eV, below which a response of third order depends strongly on the gap, and may not be converged.", "d = χ⁽²⁾/2 in pm/V, with x, y and z along a, b and c: d₃₁ = −654, and symmetry gives the rest.", "Kurtz and Perry's root mean square over orientations, as for a powder, is 553 pm/V. With the pump and its harmonic polarised alike, d reaches 755 pm/V, at θ = 55° from z and φ = 0° from x.", "The electrons' refractive index at low frequency is 3.677 for light polarised across c and 3.408 along it. Miller's ratio, the powder's d over the cube of the mean susceptibility of 11.9, is 0.329 pm/V. The run bounds its own numerical error at 0.31 pm/V in an entry of d.", "Spin–orbit coupling, which this response leaves out, closes the crystal's calculated gap, and if it closes the real one these values don't hold.", "The remaining notes are on the crystal's structure and ground state.", "In r²SCAN+rVV10, a gap as narrow as this crystal's is often half the real one, or less."]}, "run_times": {"this_property": ["r²SCAN DFPT Raman tensors and χ⁽²⁾ with their ground state (10 atoms, 25 k-points, 1,600-point k-mesh for the density and further k-points of its own for the field's response): 29 min on 16 vCPUs (AMD EPYC)."]}}